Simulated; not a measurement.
{"formula": "Sn2SeS3", "space_group": "P-1", "property": "dielectric response", "method": {"name": "r²SCAN perturbation theory for the field, and r²SCAN+rVV10 finite displacements for the vibrations, at 0 K", "program": "dft", "known_error": "In our tests against measurements, in r²SCAN, electronic permittivities of main-group and closed-shell compounds were typically 4% too high (65 crystals), and static ones under 20 were 4% off (85, mostly measured at room temperature)."}, "notes": ["In our tests on crystals that have gaps under 1.5 eV and no Pb or Bi, the electronic permittivity was up to 40% off.", "The indices and the reflectance, at normal incidence, hold well below the gap and above the vibrations, and the polarisability is by Clausius and Mossotti's relation. A single permittivity is a mean over directions, and the single index and the reflectance follow from the mean electronic permittivity. The principal indices are listed lowest first, and the birefringence is their spread.", "Tensors have x along a and y in the plane of a and b, and a Born tensor is that of the atom at its site's listed position, with a row for each direction of the field. An element's sites are numbered in the structure's order.", "The listed frequencies are harmonic, at Γ and transverse, with each degenerate set given once. Stability away from Γ wasn't calculated.", "The values leave out spin–orbit coupling."], "caution": "Some of these results are doubtful; see the notes after them.", "structure": {"cell": {"a": 6.5, "b": 7.401, "c": 7.402, "alpha": 60.02, "beta": 89.59, "gamma": 73.06}, "sites": [["Sn", "2i", 0.0007, 0.2488, 0.0018], ["Sn", "2i", -0.001, 0.2479, 0.5], ["Se", "2i", 0.2623, 0.4941, 0.3756], ["S", "2i", 0.2363, 0.0038, 0.8712], ["S", "2i", 0.2366, 0.5037, 0.872], ["S", "2i", 0.2374, 0.0038, 0.3722]], "relaxed_in": "r²SCAN+rVV10", "starting_structure": "a calculated one from the Open Quantum Materials Database"}, "values": {"static_permittivity": 13.2, "electronic_permittivity": 6.82, "ionic_permittivity": 6.39, "refractive_index": 2.61, "principal_refractive_indices": [2.236, 2.777, 2.781], "birefringence": 0.545, "reflectance_below_the_gap": 0.199, "electronic_polarisability_Å3_per_formula_unit": 22.9, "static_permittivity_tensor": [[6.72, 3.19, -1.83], [3.19, 16.1, 0.6], [-1.83, 0.6, 16.8]], "electronic_permittivity_tensor": [[5.31, 0.76, -0.42], [0.76, 7.47, 0.14], [-0.42, 0.14, 7.66]], "born_charges_e": [{"site": "Sn1", "mean": 3.82, "tensor": [[1.94, 0.9, -0.38], [0.9, 4.61, 0.12], [-0.49, 0.14, 4.9]]}, {"site": "Sn2", "mean": 3.8, "tensor": [[2.09, 0.86, -0.63], [0.86, 4.62, 0.19], [-0.52, 0.16, 4.69]]}, {"site": "Se", "mean": -1.71, "tensor": [[-0.87, -0.42, 0.28], [-0.42, -2.06, -0.1], [0.27, -0.09, -2.19]]}, {"site": "S1", "mean": -1.96, "tensor": [[-1.02, -0.4, 0.28], [-0.44, -2.36, 0.04], [0.28, 0.05, -2.51]]}, {"site": "S2", "mean": -2.03, "tensor": [[-1.15, -0.47, 0.22], [-0.43, -2.37, -0.19], [0.22, -0.2, -2.56]]}, {"site": "S3", "mean": -1.92, "tensor": [[-0.99, -0.46, 0.23], [-0.46, -2.44, -0.05], [0.25, -0.07, -2.33]]}], "infrared_active_frequencies_cm-1": [74, 91, 139, 154, 157, 195, 199, 201, 224, 249, 260, 280, 289, 306, 330], "permittivity_that_each_adds": [0.01, 0.02, 0.46, 0.78, 0.01, 1.81, 2.02, 0.16, 0.66, 0.05, 0.21, 0.0, 0.06, 0.0, 0.12], "other_optical_frequencies_cm-1": [69, 74, 89, 93, 141, 149, 152, 169, 191, 213, 220, 238, 263, 266, 274, 298, 305, 312], "highest_polar_longitudinal_frequency_cm-1": 343}, "ground_state": {"method": "r²SCAN+rVV10", "program": "dft", "energy_above_hull_meV_per_atom": 8, "magnetic_order": "none"}, "notes_on_the_results": {"notes": ["Light that passes straight through the layers has indices of 2.777 and 2.781, which differ by 0.005. The least direct gap is only 1.22 eV in r²SCAN+rVV10, whose gaps are usually too narrow, so the electronic permittivity and the figures that grow with it may be too large. In our tests r²SCAN's ε∞ was 7% above measurement in GaAs, but 29% in Cu₂O, whose band edge has d states.", "For a field straight across the layers the static permittivity is 5.41. Of the 6.39 that the ions add to the mean permittivity, 2.02 comes from the vibration at 199 cm⁻¹ (kinetic energy 72% S and 26% Sn), 1.81 from that at 195 cm⁻¹ (74% S and 23% Sn) and 0.78 from that at 154 cm⁻¹ (57% Se, 27% Sn and 15% S). The lowest vibration that adds 0.1 or more is at 139 cm⁻¹ (60% Se, 24% S and 16% Sn), and adds 0.46. The polar vibrations' mean frequency, weighted by what each adds and taken over inverse squares, is 189 cm⁻¹.", "The lowest optical vibration's kinetic energy is 75% Sn and 16% Se, and the highest one's 64% S and 34% Sn.", "The structure's symmetry forbids piezoelectricity.", "The remaining notes are on the crystal's structure and ground state.", "At its size, the gap in r²SCAN+rVV10 is typically 20 to 40% too narrow, by our tests, and can be under half the real one."]}, "run_times": {"this_property": ["r²SCAN+rVV10 finite-difference Γ-point phonons with their ground state (12 atoms, 96 k-points): 7.0 min on 16 vCPUs (Intel Xeon).", "r²SCAN DFPT permittivity and Born charges with their ground state (12 atoms, 96 k-points, further k-points of its own for the field's response): 83 s on 16 vCPUs (Intel Xeon).", "Together these used 2.2 vCPU-hours."]}}